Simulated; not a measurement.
{"formula": "Sr5Ir3O12", "space_group": "P-62m", "property": "vacancy", "of": {"defect": "O vacancy", "site": ["O", "3f", 0.7905, 0, 0], "charge": 0}, "method": {"name": "r²SCAN supercell, relaxed in a fixed cell", "program": "dft", "known_error": "In 25 pure metals the vacancy's energy was 0.3 eV from the measured one on average and up to 1.1 eV off, and O's in twelve oxides 0.8 eV and up to 1.9; no alloy or metallic compound was checked, and of magnetic compounds only two oxides, whose O vacancies were 0.3 and 0.9 eV too high."}, "notes": ["It is in a ferrimagnetic supercell of 60 atoms that repeats every 9.8 Å.", "In the compound the chemical potential of O is at most its element's, and wherever it is lower, the vacancy costs less by as much.", "An element's sites are numbered in the order in which the structure lists them.", "The values leave out spin–orbit coupling.", "The remaining notes are on the crystal's structure and ground state.", "Without a U, r²SCAN can turn an insulating oxide or halide with moments into a metal.", "The magnetic orders were compared without spin–orbit coupling, which is strong on Ir, and can change which is lowest.", "r²SCAN can give a metal moments that are too large, or that the real one lacks, and can choose the wrong order."], "caution": "The crystal's structure or ground state is in some doubt; see the notes after the results.", "values": {"formation_energy_with_its_atom_put_in_its_element_eV": 3.51, "the_same_with_no_atom_moved_eV": 3.81, "element_as": "O₂ molecules", "change_of_net_moment_muB": 0.3}, "structure": {"cell": {"a": 9.874, "c": 3.279}, "sites": [["Sr", "2c", "1/3", "2/3", 0], ["Sr", "3f", 0.2805, 0, 0], ["Ir", "3g", 0.6647, 0, 0.5], ["O", "3f", 0.5409, 0, 0], ["O", "3f", 0.7905, 0, 0], ["O", "6k", 0.214, 0.4416, 0.5]], "relaxed_in": "r²SCAN", "starting_structure": "a guess, made by putting other elements into another crystal's structure, and relaxing or resizing it with learned potentials"}, "ground_state": {"method": "r²SCAN", "program": "dft", "energy_above_hull_meV_per_atom": 0, "magnetic_order": "ferrimagnetic", "kind_of_order_is_decided_in_this_method": false}, "notes_on_the_results": {"notes": ["Of the sites that DFT relaxed, the cheapest is O2.", "Relaxing moves the nearest atoms: 2 Ir by 0.07 Å inwards; 1 O by 0.01 Å inwards.", "A learned potential (PET-OMat) gave DFT its first guesses, and found no other low minimum by pushing the atoms around this vacancy. Also relaxed: another O2, 0.01 eV higher (its largest move is O's 0.09 Å); O1, 0.14 eV higher (its largest move is O's 0.11 Å); another O1, 0.15 eV higher (its largest move is O's 0.11 Å); O3, 0.55 eV higher; another O3, 0.56 eV higher; a third O3, 0.59 eV higher. Part of that comparison is only on the relaxation's coarser k-points.", "The remaining notes are on the crystal's structure and ground state.", "The magnetic order is undecided, since the lowest states are too close to rank with confidence.", "Spin–orbit coupling takes the ground state's density of states at the Fermi level from 0.19 to 0.24 per eV per atom."]}, "run_times": {"this_property": ["The learned potential PET-OMat, relaxations of a supercell with a vacancy (59 atoms, 7 defect positions): 55 s on 16 vCPUs (Intel Xeon).", "r²SCAN relaxation in a fixed cell, 8 runs (3×3×3 k-mesh, spin-polarised): from 72 s to 1.9 min (both of those: 59 atoms, 6 steps) on 16 vCPUs (AMD EPYC), summing to 13 min.", "r²SCAN single point, 12 runs (spin-polarised): from 35 s (59 atoms, 3×3×3 k-mesh) to 6.5 min (59 atoms, 6×6×6 k-mesh) on 16 vCPUs (AMD EPYC), summing to 29 min.", "r²SCAN single point (20 atoms, 81 k-points, spin-polarised): 37 s on 4 vCPUs (AMD EPYC).", "Together these used 11 vCPU-hours.", "Its runs, timed or not, include those on the perfect crystal, but not any shared ones behind its element's energy."]}}